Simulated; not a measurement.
{"formula": "Fe7Al12", "space_group": "P-1", "property": "magnetic moments under pressure", "method": {"name": "r²SCAN, from cells of slightly less and more volume with the shape and atoms relaxed, at 0 K", "program": "dft", "known_error": "In our tests of r²SCAN on three strongly magnetic metals, the net moment's fall with pressure was within 12% of the measured one in two of them, but three times too small in YFe₂, and in 29 crystals whose d ln m/d ln V was 1 or more, another meta-GGA found no magnetic order in half, and typically differed by a factor of two in the rest."}, "notes": ["The remaining notes are on the crystal's structure and ground state.", "r²SCAN puts the magnetic metals Cr, Fe and Co too low in energy beside many of their compounds, so one that has been made can seem unstable, most of all where that element is among its competing phases.", "r²SCAN can give a metal moments that are too large, or that the real one lacks, and can choose the wrong order."], "structure": {"cell": {"a": 4.83, "b": 6.363, "c": 8.789, "alpha": 89.24, "beta": 73.76, "gamma": 83.15}, "sites": [["Fe", "1a", 0, 0, 0], ["Fe", "2i", 0.1058, 0.3411, 0.119], ["Fe", "2i", 0.2467, 0.5212, 0.5894], ["Fe", "2i", 0.4426, 0.8435, 0.4222], ["Al", "2i", 0.1187, 0.1875, 0.4759], ["Al", "2i", 0.1812, 0.295, 0.8249], ["Al", "2i", 0.2502, 0.8793, 0.7102], ["Al", "2i", 0.2882, 0.5462, 0.3013], ["Al", "2i", 0.3511, 0.9818, 0.1643], ["Al", "2i", 0.3445, 0.6609, 0.9653]], "relaxed_in": "r²SCAN", "starting_structure": "a calculated one from the Materials Project"}, "values": {"log_moment_slope_with_log_volume": 1.38, "hydrostatic_bulk_modulus_GPa": 124}, "ground_state": {"method": "r²SCAN", "program": "dft", "energy_above_hull_meV_per_atom": 23, "magnetic_order": "antiferromagnetic"}, "notes_on_the_results": {"notes": ["With 2% less and more volume (steps of 0.02 in ln V), and the shape and atoms relaxed, in the same magnetic order, the pressure changes by +2.60 and −2.38 GPa, which is a bulk modulus of 124 GPa. Each 1% of volume changes a by 0.39%, b by 0.26% and c by 0.34%, and the angles too.", "The integral of the spin density's size, which is 0.90 μB per atom, changes by −2.81% when squeezed and by +2.72% when stretched, so d ln m/d ln V is 1.38.", "The remaining notes are on the crystal's structure and ground state.", "Against the structure on which the magnetic orders were first compared, the lowest one's relaxation shifts atoms by up to 0.10 Å."]}, "run_times": {"this_property": ["r²SCAN relaxation in a fixed cell, 11 runs (38 atoms, 180 k-points, spin-polarised): from 1.9 min (3 steps) to 5.0 min (5 steps) on 16 vCPUs (AMD EPYC), summing to 35 min."]}}